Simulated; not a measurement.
{"formula": "TlNpSnCl6", "space_group": "P-31c", "property": "orbital make-up of the electronic states", "method": {"name": "r²SCAN+U (U = 1 eV on Np), with Löwdin's projections of the states", "program": "dft", "known_error": "We haven't tested it with a U on an f shell, and without a U another choice of orbitals often changes a share by 10 to 60% of itself, and typically moves a centre by 0.1 eV, or by 0.3 for an early metal's d and 0.7 for a metal's p."}, "notes": ["The DFT code projects the states on free atoms' orbitals, made orthogonal by Löwdin's method, and our own script averages over energy, so counts and shares are approximate.", "A shell's centre is the mean energy of the middle 80% of its filled states, over all its element's atoms, and its marks are the means around their 10% and 90% points. Its count includes its share of the bonds, so a formally empty shell has one too.", "Energies are from the valence-band top, and states are counted down to −12 eV, or −17 for Tl 6s, Tl 6p, Np 6d, Sn 5s, Sn 5p and Cl 3p. A shell may have gaps between its marks, so its centre is a mean and needn't be a level. Weight in a distant band can pull a mark far out, and the centre too.", "The U lowers the filled states of the shell that it acts on and raises the empty ones, so these figures depend on its size.", "In reality the 5f states of Np are much changed by spin–orbit coupling and by correlation, which are left out, so their figures are only a rough guide.", "The shares of the highest filled and the lowest empty state are means over any states that are degenerate with them. Those within 0.3 eV can differ, since a flatter band nearby can outweigh that state.", "The rest of the states lies in shells that aren't named, such as most elements' outer s, or in no orbital, as between the atoms. Most metals' empty p shells aren't projected on, so their neighbours' counts and shares take in part of that weight.", "The d shell of Np is wide enough to take in part of the neighbours' states, so its weight in the filled states can be too high.", "These states are calculated without spin–orbit coupling, which would split Sn 5p and Tl 6p.", "The remaining notes are on the crystal's structure and ground state.", "The ground state's moments on neptunium are the spins alone, without the orbital moments that spin–orbit coupling brings. The real moments on neptunium, and their order, may be quite different, or they may vanish.", "With spin–orbit coupling a gap in r²SCAN+U is usually too narrow, so it needn't be nearer the real one than the gap without.", "r²SCAN+U can choose the wrong magnetic order, or give one to a crystal that really has none."], "caution": "The crystal's structure or ground state is in some doubt; see the notes after the results.", "structure": {"cell": {"a": 7.424, "c": 13.048}, "sites": [["Tl", "2b", 0, 0, 0], ["Np", "2c", "1/3", "2/3", 0.25], ["Sn", "2d", "2/3", "1/3", 0.25], ["Cl", "12i", 0.0077, 0.368, 0.1348]], "relaxed_in": "r²SCAN+U (U = 1 eV on Np)", "starting_structure": "a calculated one from the Alexandria database"}, "values": {"filled_shells": {"Tl 6s": {"electrons_per_atom": 2.0, "centre_eV": -4.21, "lower_mark_eV": -5.4, "upper_mark_eV": -1.9}, "Tl 6p": {"electrons_per_atom": 0.6, "centre_eV": null, "lower_mark_eV": null, "upper_mark_eV": -2.6}, "Np 6d": {"electrons_per_atom": 1.6, "centre_eV": null, "lower_mark_eV": null, "upper_mark_eV": -2.4}, "Np 5f": {"electrons_per_atom": 4.2, "centre_eV": -0.31, "lower_mark_eV": -2.0, "upper_mark_eV": 0.0}, "Sn 5s": {"electrons_per_atom": 2.0, "centre_eV": -5.07, "lower_mark_eV": -7.5, "upper_mark_eV": -1.0}, "Sn 5p": {"electrons_per_atom": 1.2, "centre_eV": null, "lower_mark_eV": null, "upper_mark_eV": -3.4}, "Cl 3p": {"electrons_per_atom": 5.4, "centre_eV": -3.18, "lower_mark_eV": -4.3, "upper_mark_eV": -2.2}}, "shares_within_0.3_eV_of_the_valence_band_top_percent": {"Np 5f": 84, "Cl 3p": 13, "Sn 5s": 1, "the rest": 1}, "shares_within_0.3_eV_of_the_conduction_band_bottom_percent": {"Np 5f": 93, "Cl 3p": 2, "Sn 5p": 2, "Tl 6p": 1, "the rest": 1}, "shares_of_the_highest_filled_state_percent": {"Np 5f": 72, "Cl 3p": 22, "Sn 5s": 4, "the rest": 1}, "shares_of_the_lowest_empty_state_percent": {"Np 5f": 90, "Sn 5p": 6, "Cl 3p": 2, "the rest": 2}, "other_spins_edge_below_the_valence_band_top_eV": 0.74, "other_spins_edge_above_the_conduction_band_bottom_eV": 0.48, "top_and_bottom_have_opposite_spins": false}, "ground_state": {"method": "r²SCAN+U", "program": "dft", "energy_above_hull_meV_per_atom": 69, "magnetic_order": "ferromagnetic", "kind_of_order_is_decided_in_this_method": false}, "notes_on_the_results": {"notes": ["Part of Tl 6p lies far down, among the s bands, which pull its lower mark down to −15.3 eV, and can pull its centre too, which comes out at −5.62 eV, so neither is given as a value.", "Part of Np 6d lies far down, among the s bands, which pull its lower mark down to −15.4 eV, and can pull its centre too, which comes out at −5.68 eV, so neither is given as a value.", "Part of Sn 5p lies far down, among the s bands, which pull its lower mark down to −15.2 eV, and can pull its centre too, which comes out at −5.35 eV, so neither is given as a value.", "The remaining notes are on the crystal's structure and ground state.", "The magnetic order is undecided, since the lowest states are too close to rank with confidence. The spins lie 7.4 Å or more apart and hardly couple, so they would be paramagnetic at all but the lowest temperatures.", "The electrons with a U may settle in several states, and this is the lowest that a search found in this cell."]}, "run_times": {"this_property": ["r²SCAN+U single point with density of states (18 atoms, 48 k-points, 405-point k-mesh for the density of states, spin-polarised): 71 s on 16 vCPUs (Intel Xeon)."]}}